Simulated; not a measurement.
{"guest": "Pt", "face": "Ti(0001)", "about": "Pt in place of Ti, from the face inwards. That bears on whether it gathers at the face of a growing film of Ti, or is buried in it.", "method": "Plane-wave PAW DFT in VASP 6.6.1, with its usual datasets at 450 eV. rev-vdW-DF2 made the structures, from the proposals of the learned potential PET-MAD. RPBE, BEEF-vdW and r²SCAN+rVV10 are single points on those, with all lengths scaled to each one's own lattice. The face is an ideal one, in a small cell with no other defect, and energies are electronic unless they say otherwise. The slab is Ti42, 11.5 Å thick with its lowest 14 atoms held, in a cell of 0.51 nm² by 25 Å. Its k-mesh is 3×3 for structures and 5×5 for energies, which are extrapolated from a Gaussian smearing of 0.2 eV, and have a dipole correction. The slab's runs have no spin, and each state was tested for a magnet from one start in rev-vdW-DF2. Against rev-vdW-DF2's, lengths are +1.8% in RPBE, +0.7% in BEEF-vdW, +0.6% in r²SCAN+rVV10. The guest is counted from solid Pt, and the atom that it replaces from solid Ti.", "search": "One Ti atom was replaced in each of 3 of its planes. At each site, PET-MAD relaxed 32 starts up to 1.5 Å off the site, and DFT the lowest one or two that stayed within 2.4 Å of it and left the other atoms on theirs. Any structure in which whole planes of the film had slid was set aside, even if lower, since these values are for the unfaulted film. The guest may be lower between the atoms, on top of the face, or where a neighbour has filled the site, none of which is sought here, and nor is any barrier.", "known_errors": ["Our check against measurements, mostly quoted ones, had only lone atoms in pure metals, with no halogen and only two on a lattice site. It added the interstitials' zero-point energies. For the deepest H's energy against the enthalpy of solution in the bulk, in 14 cases (H), rev-vdW-DF2 was off by a mean 0.11 eV (24% of their mean size), and by 21% in the changes between them, which met our mark. The first figure is 42% in RPBE, 52% in BEEF-vdW and 23% in r²SCAN+rVV10. For the face's state against the deepest, beside the enthalpy of segregation, in 15 cases (C, S, Si and H), rev-vdW-DF2 was off by a mean 0.29 eV (23% of their mean size), and by 56% in the changes between them, which missed our mark. The first figure is 25% in RPBE, 25% in BEEF-vdW and 30% in r²SCAN+rVV10. Those on a lattice site were off by 0.70 eV (50%) and 0.75 eV (79%), against measurements that we had marked beforehand as weak.", "In random samples, the differences between a case's states and tops moved by a mean 0.01 eV (1% of their mean size) and at most 0.10 eV, in 174 cases, with two more k-points each way in rev-vdW-DF2. Lone atoms' formation energies then moved by a mean 0.01 eV (1% of their mean size) and at most 0.14 eV, in 171 cases. The Bader charges' grid wasn't tested.", "Our DFT code, a second code with its own datasets, differed on the energies between states and tops by a mean 0.02 eV (1% of their mean size) and at most 0.14 eV, in 122 cases, and in r²SCAN+rVV10 by a mean 0.02 eV (1% of their mean size) and at most 0.15 eV, in 122 cases. It didn't repeat the formation energies.", "On lattice sites, a larger slab moved those differences in rev-vdW-DF2 by a mean 0.11 eV (13% of their mean size) and at most 0.53 eV, in 18 cases, and the formation energies by a mean 0.09 eV (5% of their mean size) and at most 0.59 eV, in 20 cases.", "Between the atoms, a larger slab moved those differences in rev-vdW-DF2 by a mean 0.08 eV (4% of their mean size) and at most 0.37 eV, in 9 cases, and the formation energies by a mean 0.05 eV (4% of their mean size) and at most 0.20 eV, in 9 cases.", "With three times the starts, on the same potential, 1 of 119 states and 1 of 15 tops were new or over 0.05 eV lower."], "sites": [{"site_under_the_outermost_atoms_Å": 0.0, "the_guest_lies": "in the site", "formation_energy_eV": {"rev-vdW-DF2": -2.09, "RPBE": -2.15, "BEEF-vdW": -2.12, "r²SCAN+rVV10": -2.32, "range": "0.23 eV, 11% of their mean size", "signs": "agree"}, "energy_over_that_at_4.5_Å_eV": {"rev-vdW-DF2": -0.22, "RPBE": -0.41, "BEEF-vdW": -0.44, "r²SCAN+rVV10": -0.41, "range": "0.22 eV, 59% of their mean size", "signs": "agree"}, "in_rev-vdW-DF2": {"move_off_the_site_Å": 0.31, "height_over_the_clean_face's_outermost_atoms_Å": -0.11, "nearest_neighbours_Å": {"Ti": [2.62, 2.63, 2.75, 2.75, 2.92, 2.96, 2.98, 2.99, 3.01]}, "bader_charge_e": -2.0, "largest_move_of_a_film_atom_Å": 0.19, "it_and_its_neighbours_Å": "Pt 0.00 0.00 -0.11; Ti 1.58 -0.04 -2.20; Ti -1.23 -0.98 -2.22; Ti 2.14 -1.71 0.11; Ti -0.61 -2.68 0.05; Ti -0.61 1.88 -2.25; Ti -2.86 -0.74 0.00; Ti -2.17 2.04 -0.05; Ti 2.74 1.19 -0.02; Ti 0.47 2.97 -0.01"}}, {"site_under_the_outermost_atoms_Å": 2.2, "the_guest_lies": "in the site", "formation_energy_eV": {"rev-vdW-DF2": -1.56, "RPBE": -1.48, "BEEF-vdW": -1.4, "r²SCAN+rVV10": -1.67, "range": "0.27 eV, 18% of their mean size", "signs": "agree"}, "energy_over_that_at_4.5_Å_eV": {"rev-vdW-DF2": 0.31, "RPBE": 0.25, "BEEF-vdW": 0.28, "r²SCAN+rVV10": 0.24, "range": "0.07 eV, 26% of their mean size", "signs": "agree"}, "in_rev-vdW-DF2": {"move_off_the_site_Å": 0.24, "height_over_the_clean_face's_outermost_atoms_Å": -2.38, "nearest_neighbours_Å": {"Ti": [2.62, 2.67, 2.71, 2.72, 2.73, 2.74, 2.77, 2.96, 2.99, 3.0, 3.07, 3.18]}, "bader_charge_e": -2.32, "largest_move_of_a_film_atom_Å": 0.38, "it_and_its_neighbours_Å": "Pt 0.00 0.00 -2.38; Ti -1.54 0.16 -0.26; Ti 1.09 1.07 -0.20; Ti 0.97 1.34 -4.53; Ti 2.07 -1.73 -2.05; Ti 0.46 -1.56 -4.57; Ti -1.69 0.38 -4.50; Ti -0.68 -2.67 -2.12; Ti 0.46 2.92 -2.17; Ti 2.81 1.02 -2.21; Ti -2.18 2.04 -2.18; Ti -2.91 -0.98 -2.24; Ti 0.50 -1.59 0.32"}}, {"site_under_the_outermost_atoms_Å": 4.5, "the_guest_lies": "in the site", "formation_energy_eV": {"rev-vdW-DF2": -1.88, "RPBE": -1.74, "BEEF-vdW": -1.68, "r²SCAN+rVV10": -1.91, "range": "0.23 eV, 13% of their mean size", "signs": "agree"}, "in_rev-vdW-DF2": {"move_off_the_site_Å": 0.01, "height_over_the_clean_face's_outermost_atoms_Å": -4.52, "nearest_neighbours_Å": {"Ti": [2.79, 2.79, 2.8, 2.81, 2.82, 2.82, 2.84, 2.84, 2.84, 3.0, 3.0, 3.0]}, "bader_charge_e": -2.35, "largest_move_of_a_film_atom_Å": 0.24, "it_and_its_neighbours_Å": "Pt 0.00 0.00 -4.52; Ti -1.21 -1.08 -2.25; Ti 1.54 -0.52 -2.25; Ti -0.32 1.59 -2.24; Ti 1.60 -0.31 -6.81; Ti -1.07 -1.24 -6.81; Ti -0.54 1.54 -6.82; Ti -2.22 1.78 -4.53; Ti 2.65 1.03 -4.53; Ti -0.43 -2.81 -4.53; Ti 0.63 2.93 -4.57; Ti -2.85 -0.92 -4.58; Ti 2.22 -2.01 -4.57"}}], "doubts": ["Some of these results are doubtful; see the notes after them."], "notes_on_the_results": {"doubts": ["The clean slab is 0.02 eV lower with spin in rev-vdW-DF2, with a moment of 5.1 μB. Every method's energy includes that gain, and the structure wasn't relaxed with it."]}, "run_times": ["rev-vdW-DF2 single points on a crystal at several volumes in VASP, 2 runs (1 to 2 atoms): 353 to 539 s each on 16 vCPUs (AMD EPYC, Intel Xeon).", "RPBE single points on a crystal at several volumes in VASP, 2 runs (1 to 2 atoms): 21 to 63 s each on 16 vCPUs (AMD EPYC).", "BEEF-vdW single points on a crystal at several volumes in VASP, 2 runs (1 to 2 atoms): 467 to 542 s each on 16 vCPUs (AMD EPYC).", "r²SCAN+rVV10 single points on a crystal at several volumes in VASP, 2 runs (1 to 2 atoms): 132 to 160 s each on 16 vCPUs (AMD EPYC).", "a search with the learned potential PET-MAD, 4 runs (42 atoms): 29 to 69 s each on 16 vCPUs (AMD EPYC).", "rev-vdW-DF2 relaxation of a slab in VASP, with the learned potential PET-MAD choosing the steps, 6 runs (42 atoms): 1,529 to 4,098 s each on 16 vCPUs (AMD EPYC).", "rev-vdW-DF2 single point on a slab in VASP, with Bader's charges by critic2, 4 runs (42 atoms): 1,350 to 3,262 s each on 16 vCPUs (AMD EPYC).", "RPBE, BEEF-vdW and r²SCAN+rVV10 single points on a slab in VASP, 4 runs (42 atoms): 5,516 to 7,223 s each on 16 vCPUs (AMD EPYC, Intel Xeon).", "rev-vdW-DF2 test for spin in VASP, 4 runs (42 atoms): 9,800 to 13,141 s each on 16 vCPUs (AMD EPYC)."]}